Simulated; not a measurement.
{"formula": "Cr2TiS4", "space_group": "Cm", "property": "orbital make-up of the electronic states", "method": {"name": "r²SCAN, with Löwdin's projections of the states", "program": "our DFT code", "known_error": "In our tests on 61 crystals, our DFT code and VASP agreed within 0.05 eV on a centre and 1 point on a share nine times in ten, but another choice of orbitals often changes a share by 10 to 60% of itself, and typically moves a centre by 0.1 eV, or by 0.3 for an early metal's d and 0.7 for a metal's p."}, "notes": ["Our DFT code projects the states on free atoms' orbitals, made orthogonal by Löwdin's method, and our own script averages over energy, so counts and shares are approximate.", "A shell's centre is the mean energy of the middle 80% of its filled states, over all its element's atoms, and its marks are the means around their 10% and 90% points. Its count includes its share of the bonds, so a formally empty shell has one too.", "Energies are from the valence-band top, and states are counted down to −17 eV. A shell may have gaps between its marks, so its centre is a mean and needn't be a level. Weight in a distant band can pull a mark far out, and the centre too.", "The shares of the highest filled and the lowest empty state are means over any states that are degenerate with them. Those within 0.3 eV can differ, since a flatter band nearby can outweigh that state.", "The rest of the states lies in shells that aren't named, such as most elements' outer s, or in no orbital, as between the atoms. Most metals' empty p shells aren't projected on, so their neighbours' counts and shares take in part of that weight.", "The remaining notes are on the crystal's structure and ground state.", "r²SCAN can choose the wrong magnetic order, or give one to a crystal that really has none."], "caution": "The crystal's structure or ground state is in some doubt; see the notes after the results.", "values": {"filled_shells": {"Cr 3d": {"electrons_per_atom": 4.8, "centre_eV": -2.98, "lower_mark_eV": -6.2, "upper_mark_eV": -1.0}, "Ti 3d": {"electrons_per_atom": 2.7, "centre_eV": -3.17, "lower_mark_eV": null, "upper_mark_eV": -0.3}, "S 3p": {"electrons_per_atom": 4.7, "centre_eV": -4.44, "lower_mark_eV": -6.3, "upper_mark_eV": -2.3}}, "shares_within_0.3_eV_of_the_valence_band_top_percent": {"Cr 3d": 45, "Ti 3d": 34, "S 3p": 15, "the rest": 6}, "shares_within_0.3_eV_of_the_conduction_band_bottom_percent": {"Ti 3d": 41, "Cr 3d": 37, "S 3p": 15, "the rest": 7}, "shares_of_the_highest_filled_state_percent": {"Ti 3d": 37, "Cr 3d": 33, "S 3p": 27, "the rest": 2}, "shares_of_the_lowest_empty_state_percent": {"Cr 3d": 45, "Ti 3d": 30, "S 3p": 16, "the rest": 9}}, "structure": {"cell": {"a": 12.851, "b": 3.465, "c": 5.984, "beta": 116.51}, "sites": [["Cr", "2a", 0, 0, 0], ["Cr", "2a", 0.26, 0, 0.2762], ["Ti", "2a", 0.5201, 0, 0.5558], ["S", "2a", 0.1367, 0, 0.8288], ["S", "2a", 0.3824, 0, 0.7342], ["S", "2a", 0.6244, 0, 0.2954], ["S", "2a", 0.892, 0, 0.2481]], "relaxed_in": "r²SCAN", "starting_structure": "a calculated one from the Materials Project"}, "ground_state": {"method": "r²SCAN", "program": "our DFT code", "energy_above_hull_meV_per_atom": 21, "magnetic_order": "antiferromagnetic"}, "notes_on_the_results": {"notes": ["Part of Ti 3d lies far down, among the s bands, which pull its lower mark down to −8.3 eV, so that isn't given as a value.", "The remaining notes are on the crystal's structure and ground state.", "Another structure of this formula, one from the Materials Project in space group C2/m, lies 10 meV per atom below the crystal.", "Calculated moments can open a gap as narrow as this crystal's in one that is really a metal, as r²SCAN's do in TaSe₂, though a real gap may also be wider."]}, "run_times": {"this_property": ["Our DFT code, r²SCAN single point with density of states (14 atoms, 135 k-points, 800-point k-mesh for the density of states, spin-polarised): 2.0 min on 16 vCPUs (AMD EPYC)."]}}